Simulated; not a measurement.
{"property": "migration barrier of a dopant or an impurity", "host": "LiTaO3", "host_structure": "rhombohedral", "guest": "Pd", "defect": "interstitial Pd", "charge": 0, "unpaired_electrons": 0, "choice_of_charge": "A rough first look in r²SCAN tried the charges +2, +1 and 0. This one was taken as the lowest of those over part of the gap. It needn't be the stable one at a given Fermi level.", "definition": "The highest point of the lowest path that was found on which the guest can travel without end in at least one direction, counted from the defect's lowest form (a form is a relaxed local minimum), at a fixed charge and spin. As for diffusion in equilibrium, the path needn't pass through that form, though a guest that starts there has to get out of it first. The guest may take a host atom's site while that atom stays beside it (within 3.3 Å for the lowest form, unless the path has a lower one, and about 4.7 Å on the way, or 0.3 Å more in the larger cell). It leaves out the energy to form the defect, and any trapping at others.", "method": "Plane-wave PAW DFT in our DFT code, on the host's r²SCAN lattice, with the supercell fixed and all atoms free. Forms were relaxed from many starts and joined by climbing-image elastic bands, in r²SCAN at 420 eV, in 80 sites with one mean-value k-point. The search then went on from its low forms and hops in 250 sites with the Γ point. In all it took 111 relaxations and 83 bands in r²SCAN. r²SCAN's barrier is from single points on the deciding structures, at 520 eV with one mean-value k-point. HSE06's adds to each of those the change from r²SCAN to HSE06 in the 80-site cell, where both relaxed the forms and the bands. HSE06 had no search of its own. The barrier has no spin polarisation. Single points at 420 eV, with the searches' k-points, then tested the lowest form and the highest saddle against r²SCAN's triplet and, if that lay under 2.5 eV above, against a start with opposite spins. Warnings about magnetism can come from those. There is no zero-point, thermal, spin–orbit or added dispersion term.", "known_errors": "Against measured barriers of interstitials, r²SCAN missed 13 in covalent semiconductors, mostly silicon, by 0.11 eV on average (at worst 0.75 too low); 5 of H, Li and He in TiO₂, SnO₂ and In₂O₃ by 0.42 eV on average (at worst 1.15 too low); and 10 loosely measured ones, most in nitrides, by 0.43 eV on average (at worst 1.15 too low). HSE06 did about as well. None was of a halogen or in HfO₂, ZrO₂ or Al₂O₃, and a measured barrier can include trapping or be along a harder direction. The search can miss a lower form or path. A second one, with other random starts and twice the effort, moved 3 of 97 barriers by over 0.1 eV. VASP, on the same structures, came within 0.02 eV of 18 r²SCAN barriers of closed-shell defects in hosts with a gap, on average, and 0.11 at worst.", "doubts": ["Some of these results are doubtful; see the notes after them."], "migration_barrier_eV": {"r2SCAN": 0.49, "HSE06": 0.5}, "r2SCAN_barrier_is_for_travel": "within the (0 0 1) plane", "directions": {"about": "These are r²SCAN's as relaxed, and those by extent count from form A. Directions and planes are in the conventional cell, and stand for their equivalents, which together may span more dimensions than one path does. All but the lowest had a lighter search, and so are upper bounds.", "r2SCAN_barriers_by_extent_of_travel_eV": {"within the (0 0 1) plane": 0.49, "in all three dimensions": 0.67}}, "path": {"about": "Structures and energies here are r²SCAN's as relaxed, before the final single points, and energies count from form A. A letter stands for all of a form's copies by symmetry, and a hop may be taken either way. Up to five of the lowest forms are listed, with those on the path. Other atoms than those named may lie well off their sites.", "forms": {"A": {"r2SCAN_energy_eV": 0.0, "is": "Pd between the sites. Nearest to the guest are 2 O at 1.98 to 1.99 Å, 1 O at 2.31 Å and 1 Li at 2.45 Å."}, "B": {"r2SCAN_energy_eV": 0.04, "is": "Pd between the sites. Nearest to the guest are 2 O at 1.96 to 2.09 Å and 1 Li at 2.36 Å."}, "C": {"r2SCAN_energy_eV": 0.14, "is": "Pd between the sites, with a displaced Li atom 2.2 Å from it. Nearest to the guest are 2 O at 2.12 Å, 1 Li at 2.23 Å and 2 O at 2.50 to 2.52 Å."}}, "hops": [{"hop": 1, "between": ["A", "A"], "largest_moves": "Pd by 2.2 Å", "r2SCAN_energies_along_it_eV": [0.0, 0.25, 0.49, 0.32, 0.14, 0.0], "is_the_highest": true}, {"hop": 2, "between": ["A", "A"], "largest_moves": "Pd by 2.9 Å, Li by 1.4 Å and Li by 1.3 Å", "r2SCAN_energies_along_it_eV": [0.0, 0.04, 0.09, 0.21, 0.26, 0.19, 0.18, 0.19, 0.08, 0.04, 0.0]}], "a_sequence_of_hops_that_repeats": [1, 2], "at_the_highest_saddle": "Nearest to the guest are 5 O at 2.12 to 2.41 Å, 1 Li at 2.27 Å and 2 Ta at 2.54 to 2.55 Å."}, "r2SCAN_as_relaxed_by_sites_in_the_supercell_eV": {"80": 0.48, "250": 0.49, "80, for the larger cell's form and saddle": 0.48}, "structures": {"about": "The cells are the host's r²SCAN ones. The atoms are those within 4.5 Å of the guest, in Å from it, as r²SCAN relaxed them. The saddle needn't lie beside the lowest form.", "space_group": "R3c (161)", "conventional_cell_ang": [[5.137, 0.0, 0.0], [-2.568, 4.449, 0.0], [0.0, 0.0, 13.802]], "supercell_ang": [[0.0, 0.0, -13.802], [0.0, 14.829, 4.601], [12.842, 7.414, -4.601]], "lowest_form": ["Pd 0.00 0.00 0.00", "O -0.61 -1.24 -1.42", "O 0.23 1.26 1.53", "O 1.78 0.89 -1.18", "Li 1.21 -0.89 1.94", "Li -1.60 0.91 -1.84", "Ta 1.16 2.40 -0.07", "Ta -1.56 -2.19 -0.01", "Ta 1.13 -0.67 -2.43", "O 0.01 -2.43 1.35", "Ta -1.53 0.73 2.21", "O -0.52 2.58 -1.02", "O -2.33 -0.88 1.44", "O 2.03 -1.96 -1.11", "O 3.03 -0.73 1.30", "O 0.07 0.64 -3.35", "O -2.49 2.08 1.26", "O -0.49 -0.50 3.51", "O -3.41 0.76 -1.04", "O 2.71 2.14 1.23", "O -3.19 -1.96 -0.98", "Li 1.02 2.26 3.04", "Li -1.50 -2.21 2.96", "O -0.90 -3.80 -0.93", "O 0.47 3.82 1.21", "Li -1.47 3.75 0.61", "Li 1.04 -3.65 -1.65", "O 0.53 -2.18 -3.48", "O 2.08 0.58 3.54", "Li 3.70 0.83 -1.70", "O -2.44 -0.45 -3.34", "Ta 3.61 -2.15 -0.08", "Li -4.11 -0.71 0.65", "O -0.92 2.20 3.63", "Ta 3.68 0.82 2.23", "O 2.12 3.70 -1.04", "O 2.76 -0.50 -3.40", "O 1.71 -2.17 3.51", "O -2.45 -3.53 1.27", "Ta 1.08 -3.72 2.25"], "highest_saddle": ["Pd 0.00 0.00 0.00", "O 0.63 1.34 -1.52", "Li -0.27 -0.66 2.15", "O -1.11 1.44 1.35", "O 1.86 -0.56 1.33", "O -1.86 -0.69 -1.29", "O 0.83 -1.88 -1.27", "Ta -0.13 -0.42 -2.50", "Ta -0.13 2.55 -0.17", "O -1.20 -2.14 1.27", "O 1.44 2.37 1.19", "Ta 2.38 -1.95 -0.16", "Li 2.52 1.09 -1.81", "Ta -2.74 -1.91 -0.15", "Ta 2.42 1.07 2.19", "O -1.81 2.72 -1.08", "Li -2.77 1.04 -1.79", "O -3.33 -0.46 1.18", "O 3.39 -0.61 -1.08", "O 0.81 0.82 3.48", "Ta -2.77 1.06 2.21", "O 1.46 -3.21 1.20", "O -1.18 0.86 -3.46", "O 1.50 -0.26 -3.48", "Li -0.20 2.51 2.88", "O -1.74 -0.24 3.47", "Li -0.18 -3.46 -1.78", "O 0.43 -1.92 3.49", "O -0.79 -1.95 -3.47", "Ta -0.16 -3.47 2.19", "O 0.87 3.94 -1.07", "O -2.09 -3.48 -1.06", "Li 2.41 -1.89 2.87", "O -0.78 4.03 1.15", "Li -2.72 -1.96 2.87", "O 4.06 1.26 1.23", "O 3.35 2.76 -1.10"]}, "notes_on_the_results": {"doubts": ["In r²SCAN a form with the displaced host atom further from the guest, or the host further rearranged, lies up to 0.4 eV below the lowest compact form. It isn't the zero here, so the barrier may be too low by that much, or the defect may break up before it travels."]}, "warnings_in_any_run_including_those_set_aside": {"cutoff_below_recommended": "The cutoff of 420 eV is below the recommended 500 eV.", "changed_orbitals": "An atom's p, d or f electrons moved to other orbitals or atoms between two SCF runs.", "barrier_in_doubt": "The path is highest at an end point, so it has no barrier, to the accuracy of force_tolerance.", "neb_end_point": "The first end point is at least 0.043 eV higher than another geometry on the same side of the energy maximum, so the barrier from this end point is underestimated.", "lost_moment": "An atom or the cell lost its initial magnetic moment."}, "run_times": ["a first look at one charge, with several r²SCAN relaxations side by side, in our DFT code (81 atoms): 260 s on 16 vCPUs (AMD EPYC).", "a stretch of the search, which is many r²SCAN relaxations and elastic bands, in our DFT code, 3 runs (81 to 251 atoms): 988 to 6,455 s each on 16 vCPUs (AMD EPYC).", "r²SCAN single point, in our DFT code, 2 runs (81 atoms): 18 to 23 s each on 16 vCPUs (AMD EPYC).", "r²SCAN single point, at the higher cutoff and on the finer mesh, in our DFT code, 5 runs (251 atoms): 61 to 84 s each on 16 vCPUs (AMD EPYC).", "relaxations in r²SCAN and then in HSE06, in our DFT code, 3 runs (81 atoms): 80 to 132 s each on 16 vCPUs (AMD EPYC).", "elastic bands in r²SCAN and then in HSE06, with their ends' relaxations, in our DFT code, 2 runs (81 atoms): 515 to 596 s each on 16 vCPUs (AMD EPYC, Intel Xeon).", "HSE06 single point, in our DFT code (81 atoms): 37 s on 16 vCPUs (AMD EPYC).", "r²SCAN single points that test a closed shell against spin-polarised states, in our DFT code (251 atoms): 211 s on 16 vCPUs (AMD EPYC).", "r²SCAN and HSE06 single points that test a closed shell against spin-polarised states, in our DFT code, 2 runs (81 atoms): 152 to 157 s each on 16 vCPUs (AMD EPYC)."]}